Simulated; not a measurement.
{"formula": "C10H26O6P2Sn", "space_group": "P-1", "property": "relaxed structure and formation energy", "method": {"name": "r²SCAN+rVV10", "program": "dft", "known_error": "On molecular and organic crystals with hydrogen in our tests, none with a Hubbard U, it put 14 formation energies 0.1 eV per atom below their measured enthalpies, and made volumes 5% too small, on average. Its competing phases and elements may have used any of our builds. Put on one zero, their energies agreed within 0.13 meV per atom in nine of ten, but about one magnetic run in fifty ended in another state."}, "notes": ["The values with spin–orbit coupling rest on a further run, with no atom moved. All the others leave it out.", "The hull is built from a list of measured and predicted phases of these elements, in the same method. Most of those were relaxed by a learned potential and then loosely by DFT, which in a few left the potential's cell as it was.", "The formation energy leaves out zero-point energy, which matters with so much hydrogen.", "An organic compound can lie far above the hull and still keep, since its bonds change only over high barriers.", "The groups are judged by their atoms' distances, and leave out bonds to metals.", "A label such as H1 counts that element's sites, in the structure's order.", "Our list of phases has no other structure of this formula, so none was compared.", "The gap in r²SCAN+rVV10 is typically 20 to 30% too narrow, by our tests."], "structure": {"cell": {"a": 5.099, "b": 7.532, "c": 11.158, "alpha": 85.82, "beta": 81.85, "gamma": 72.85}, "sites": [["Sn", "1a", 0, 0, 0], ["H", "2i", 0.0643, 0.287, 0.8661], ["H", "2i", 0.0689, 0.3851, 0.6545], ["H", "2i", 0.1474, 0.7504, 0.4943], ["H", "2i", 0.1542, 0.8665, 0.2731], ["H", "2i", 0.1652, 0.9663, 0.6951], ["H", "2i", 0.1333, 0.3265, 0.4344], ["H", "2i", 0.1768, 0.088, 0.4644], ["H", "2i", 0.1887, 0.4576, 0.0462], ["H", "2i", 0.2399, 0.619, 0.7741], ["H", "2i", 0.3722, 0.1031, 0.8416], ["H", "2i", 0.3841, 0.2146, 0.6171], ["H", "2i", 0.5101, 0.5071, 0.6608], ["H", "2i", 0.4891, 0.5809, 0.1865], ["C", "2i", 0.0696, 0.1106, 0.7215], ["C", "2i", 0.0764, 0.226, 0.5005], ["C", "2i", 0.1475, 0.1402, 0.8435], ["C", "2i", 0.1588, 0.242, 0.6242], ["C", "2i", 0.4594, 0.5446, 0.7555], ["P", "2i", 0.3473, 0.2892, 0.094], ["O", "2i", 0.1869, 0.1488, 0.1113], ["O", "2i", 0.3778, 0.7588, 0.9855], ["O", "2i", 0.377, 0.3349, 0.2269]], "relaxed_in": "r²SCAN+rVV10", "before_relaxation": {"source": "a measured one from the Crystallography Open Database", "space_group": "P-1", "cell": {"a": 5.168, "b": 7.631, "c": 11.371, "alpha": 84.31, "beta": 82.17, "gamma": 73.82}, "sites": [["Sn", "1a", 0, 0, 0], ["H", "2i", 0.0607, 0.2806, 0.8591], ["H", "2i", 0.0784, 0.3722, 0.6504], ["H", "2i", 0.1122, 0.7473, 0.4903], ["H", "2i", 0.1405, 0.8582, 0.269], ["H", "2i", 0.1421, 0.9887, 0.7084], ["H", "2i", 0.1542, 0.3082, 0.449], ["H", "2i", 0.167, 0.0981, 0.4849], ["H", "2i", 0.2, 0.411, 0.052], ["H", "2i", 0.2613, 0.6253, 0.7842], ["H", "2i", 0.3332, 0.1202, 0.8402], ["H", "2i", 0.3574, 0.2177, 0.6256], ["H", "2i", 0.4723, 0.5413, 0.6742], ["H", "2i", 0.4935, 0.5522, 0.1944], ["C", "2i", 0.0588, 0.1177, 0.7271], ["C", "2i", 0.085, 0.224, 0.5075], ["C", "2i", 0.1331, 0.1487, 0.846], ["C", "2i", 0.158, 0.2439, 0.6293], ["C", "2i", 0.4515, 0.5642, 0.7588], ["P", "2i", 0.3574, 0.2781, 0.0926], ["O", "2i", 0.1964, 0.1427, 0.1071], ["O", "2i", 0.3721, 0.7685, 0.9801], ["O", "2i", 0.3802, 0.3204, 0.2232]]}}, "values": {"formation_energy_eV_per_atom": -0.52, "energy_above_hull_meV_per_atom": 101, "cohesive_energy_eV_per_atom": 4.2, "band_gap_eV": 5.92, "gap_is_direct": false, "least_direct_gap_eV": 5.96, "density_g_per_cm3": 1.73, "volume_Å3_per_atom": 9.0, "magnetic_order": "none", "formation_energy_with_spin_orbit_eV_per_atom": -0.519, "band_gap_with_spin_orbit_eV": 5.92, "least_direct_gap_with_spin_orbit_eV": 5.96, "covalent_groups_of_non_metals_per_formula_unit": {"C4H9": 2, "CH4O3P": 2}, "dimensions_of_bonding": 1, "is_polar": false, "nearest_neighbours_Å": {"H–C": 1.09, "H–P": 1.4, "C–O": 1.44, "P–O": 1.5, "Sn–C": 2.13}, "neighbours": {"Sn": "2 C at 2.13 Å and 4 O (2 at 2.21 and 2 at 2.22 Å) [SnC₂O₄ octahedron, angles 87 to 93°]", "H1, H2, H3, H4, H5, H6, H7, H9, H10, H11, H12 and H13": "1 C at 1.09 to 1.10 Å", "H8": "1 P at 1.40 Å", "C1 and C4": "2 H at 1.10 Å (106° apart) and 2 C at 1.52 to 1.53 Å (C–C–C 111 to 114°)", "C2": "3 H (2 at 1.09 and 1 at 1.10 Å) and 1 C at 1.52 Å", "C3": "2 H at 1.09 and 1.10 Å (107° apart), 1 C at 1.52 Å and 1 Sn at 2.13 Å (C–C–Sn 118°)", "C5": "3 H at 1.09 Å and 1 O at 1.44 Å", "P": "1 H at 1.40 Å and 3 O (1 at 1.50, 1 at 1.51 and 1 at 1.58 Å)", "O1 and O2": "1 P at 1.50 to 1.51 Å and 1 Sn at 2.21 to 2.22 Å (P–O–Sn 136 to 139°)", "O3": "1 C at 1.44 Å and 1 P at 1.58 Å (C–O–P 120°)"}, "lowest_mixture_of_other_formulas": [{"formula": "CH4", "space_group": "I-43m", "share_of_atoms": 0.701, "formation_energy_eV_per_atom": -0.258, "structure_is_from": "the Materials Project"}, {"formula": "SnP2O7", "space_group": "P-1", "share_of_atoms": 0.167, "formation_energy_eV_per_atom": -2.277, "structure_is_from": "the Materials Project"}, {"formula": "C", "share_of_atoms": 0.076}, {"formula": "SnH3CPO3", "space_group": "P2_1/c", "share_of_atoms": 0.05, "formation_energy_eV_per_atom": -1.217}, {"formula": "P", "share_of_atoms": 0.006}], "energy_above_that_mixture_meV_per_atom": 101}, "measured": ["Measured at 150 K: a = 5.168 Å, b = 7.631 Å, c = 11.371 Å, α = 84.31°, β = 82.17° and γ = 73.82° (Shankar et al., Dalton transactions, 2013; COD 7023797). The relaxed volume is 4.8% smaller. In the measured cell, the relaxed fractional coordinates put every atom but H within 0.16 Å of its measured place, and every H within 0.35 Å. A measured place of H is often rough, above all where it was found with X-rays, which hardly see H and put it too near the atom that it is bonded to.", "Measured: volume 9.46 Å³/atom (150 K, diffraction)."], "notes_on_the_results": {"notes": ["DFT reaches this structure both by itself and after a learned potential has taken the relaxation's first steps. No distortion of lower symmetry was looked for, except any that an order of spins or orbitals brings, so the crystal may be unstable against one.", "Through its 4 O, Sn shares corners with 4 P. Through its 3 O, P shares corners with 2 Sn. That count leaves out C.", "The strongest bonds, judged by their lengths, form chains, and the shortest contact between those is H–H at 2.19 Å. Between atoms other than H it is C–O at 3.37 Å.", "The formation energy is relative to grey Sn, H₂ molecules, graphite, black P (measured enthalpies usually start from red P or else from white P, which lies higher) and O₂ molecules.", "No moments survive from a start with parallel spins.", "The band gap is indirect, from the zone-boundary point k = (0, 0.5, 0.5) to the zone-boundary point k = (0.5, 0, 0.5). The least direct gap lies at the zone-boundary point k = (0, 0.5, 0.5). Here k is in the reciprocal axes of the conventional cell."]}, "run_times": {"relaxation_and_ground_state": ["The learned potential PET-MAD, first guess at the structure, which DFT may not use (45 atoms): 17 s on 4 vCPUs (Intel Xeon).", "r²SCAN+rVV10 single point, 3 runs (45 atoms): from 6 s (18 k-points) to 12 s (24 k-points, spin-polarised) on 16 vCPUs (AMD EPYC), summing to 27 s.", "r²SCAN+rVV10 relaxation, 4 runs (45 atoms): from 12 s (24 k-points, 2 steps) to 26 s (24 k-points, 13 steps) on 16 vCPUs (AMD EPYC), summing to 76 s.", "r²SCAN+rVV10 single point with band energies, 2 runs (45 atoms, 24 k-points): 11 s (bands at 38 k-points) and 16 s (bands at 107 k-points) on 16 vCPUs (AMD EPYC).", "r²SCAN+rVV10+SOC single point with band energies (45 atoms, 18 k-points, bands at 12 k-points): 22 s on 16 vCPUs (AMD EPYC).", "Together these used 42 vCPU-minutes."]}}